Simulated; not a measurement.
{"material": "amorphous Al₇₅Sc₂₅ oxide", "nominal_atomic_percent": {"Al": 30.0, "O": 60.0, "Sc": 10.0}, "how_its_cells_were_made": "The learned potential PET-MAD-S 1.6 cooled 6 melts of about 100 atoms (starting temperature 3200 to 3600 K) at 71 to 79 K/ps, with its pressure corrected to DFT's, to 45% of their starting temperature, and then to 300 K in a few ps. VASP, in r²SCAN+rVV10 without spin, then relaxed each glass's atoms and volume at 0 K. Springs kept the hot anions from pairing. So fast a quench leaves more disorder than a real glass has, and the composition may really crystallise or unmix.", "cell": "Number 6 of 6. One cell's values scatter about the glass's.", "atoms_in_the_cell": {"Al": 30, "O": 60, "Sc": 10}, "structure": {"method": "A learned potential's quench, last relaxed in r²SCAN+rVV10 by our DFT code.", "cubic_cell_side_angstrom": 10.367, "positions_angstrom": {"Al": [[1.89, 3.25, 6.82], [6.81, 3.96, 6.94], [0.98, 4.38, 4.44], [5.62, 3.28, 9.87], [6.07, 3.66, 3.57], [1.56, 7.08, 2.71], [2.05, 1.22, 4.05], [2.4, 10.33, 6.93], [2.07, 5.2, 9.45], [1.29, 2.19, 1.47], [3.49, 8.27, 4.73], [5.51, 0.18, 3.66], [4.33, 5.22, 5.61], [5.43, 9.63, 6.51], [6.97, 6.8, 6.73], [10.33, 4.97, 1.83], [6.79, 5.48, 1.51], [3.04, 0.89, 9.86], [8.83, 7.68, 1.8], [7.34, 1.46, 5.01], [9.78, 5.66, 6.8], [0.67, 7.67, 8.1], [5.04, 6.21, 10.15], [8.74, 2.94, 0.81], [7.84, 8.65, 4.66], [0.25, 2.47, 8.86], [8.4, 5.82, 4.06], [0.69, 8.64, 5.47], [7.17, 0.62, 1.06], [6.51, 8.62, 9.25]], "O": [[0.54, 8.65, 9.69], [6.17, 2.88, 8.17], [4.32, 2.06, 10.1], [10.31, 3.19, 1.74], [3.05, 1.61, 6.79], [8.39, 6.41, 5.71], [3.7, 9.23, 6.21], [1.26, 1.48, 10.19], [6.56, 8.34, 5.88], [7.68, 6.97, 0.71], [7.33, 10.15, 3.9], [1.41, 5.1, 0.71], [0.83, 9.33, 7.19], [3.28, 10.07, 0.81], [4.96, 7.96, 9.91], [1.06, 0.9, 2.65], [3.87, 6.69, 5.04], [6.27, 1.93, 3.29], [9.95, 6.3, 8.52], [7.54, 9.83, 10.11], [3.47, 4.06, 6.56], [4.51, 4.1, 4.21], [3.8, 1.15, 3.69], [7.2, 7.25, 8.39], [1.78, 8.17, 4.1], [1.86, 2.85, 4.7], [6.35, 4.99, 9.96], [8.29, 4.7, 7.47], [2.77, 7.52, 1.51], [1.91, 5.39, 3.26], [7.83, 0.88, 6.65], [10.32, 6.78, 2.02], [9.11, 1.65, 4.65], [9.32, 3.42, 9.58], [2.8, 2.93, 1.84], [1.43, 0.1, 5.25], [9.81, 4.88, 3.69], [5.59, 0.67, 5.46], [6.97, 2.2, 0.18], [1.58, 3.75, 8.59], [8.46, 4.69, 1.18], [5.69, 0.02, 1.77], [2.86, 10.06, 8.64], [0.63, 4.53, 6.15], [5.17, 6.37, 1.58], [0.44, 7.12, 6.35], [6.67, 3.14, 5.39], [4.66, 8.95, 3.62], [9.4, 9.28, 1.76], [5.95, 9.89, 8.14], [8.77, 1.25, 1.48], [8.07, 7.45, 3.39], [0.58, 2.04, 7.18], [5.39, 3.78, 1.69], [9.47, 9.26, 4.98], [7.03, 5.08, 3.29], [5.85, 5.44, 6.56], [9.36, 0.93, 8.78], [3.77, 5.03, 10.02], [2.19, 6.86, 8.74]], "Sc": [[4.52, 1.92, 1.82], [9.53, 0.36, 3.24], [7.31, 1.11, 8.51], [8.42, 5.44, 9.42], [2.53, 8.48, 9.96], [3.37, 4.88, 1.81], [9.81, 0.66, 6.44], [9.85, 10.14, 10.33], [4.54, 8.55, 1.66], [4.27, 2.39, 5.48]]}}, "density": {"method": "The volume that VASP's r²SCAN+rVV10 gave after the learned potential's quench.", "known_error": "It was 4% from the measured density (root mean square) in 45 oxide glasses and dense films.", "g_per_cm3": 3.31}, "thermal_conductivity": {"method": "Calculated by the harmonic theory of Allen and Feldman, in r²SCAN+rVV10 without spin, by our plane-wave PAW DFT code. That relaxed the cell's atoms again at its volume, to 0.003 eV/Å, and found its force constants by perturbation theory, at 500 eV and Γ. They were interpolated to 4×4×4 wavevectors, with the long-ranged forces of the Born charges. A mode's diffusivity sums its couplings to the others by the heat flux, and we gave that sum's delta function a Gaussian's standard deviation of 1.4 meV, which is four spacings of the lower half of the modes. The modes have Bose–Einstein statistics, and the structure is frozen at every temperature. Anharmonicity, the long free paths of sound waves, any electrons' heat and a film's interfaces are left out.", "known_error": "It usually reads low, and it failed its check on films. For about 55 bulk oxide glasses at room temperature, it gave a median 0.8 of the measured value, and 0.65 to 1.1 for eight in ten. About a quarter of those were measured as diffusivities, which we multiplied by our own heat capacities. For 19 oxide and nitride films the median was 0.8 too, but that range was 0.5 to 1.6, and it predicted the changes between one laboratory's films no better than assuming none. In–Zn and In–Ga–Zn oxides read 0.45 to 0.75, and no oxide of Hf or Zr could be checked. Other temperatures are nearly unchecked, and the cold values can be much lower still, as Si₃N₄'s was at 100 K.", "cautions": ["Some of these results are doubtful; see the notes after them."], "at_300_k_w_per_m_k": 1.39, "along_x_y_and_z_at_300_k_w_per_m_k": [1.33, 1.42, 1.41], "by_temperature_w_per_m_k": {"100 K": 0.543, "150 K": 0.853, "200 K": 1.09, "250 K": 1.26, "300 K": 1.39, "400 K": 1.55, "500 K": 1.64, "600 K": 1.69}, "notes_on_the_results": {"cautions": ["In this cell, some interpolated modes away from Γ are imaginary, and are left out."]}}, "dielectric_response": {"method": "Perturbation theory in r²SCAN+rVV10 by our DFT code, on a shifted 2×2×2 mesh, with the ions' part from the harmonic modes at Γ. One soft mode can dominate that part in a cell.", "known_error": "These weren't themselves checked against measurements. In 356 oxide cells both constants were a median 2% above those of a method in VASP, whose static constant erred by about 25% against measured oxides. That one was 1.6 to 1.8 times too high for five of nine films with much La or Zr, and only 0.4 to 0.6 of the four highest measured constants, those of Nb₂O₅, SrTa₂O₆, LaLuO₃ and a bismuth borate.", "electronic_dielectric_constant": 3.17, "static_dielectric_constant": 11.8, "mean_born_charges_e": {"Al": 2.79, "O": -1.98, "Sc": 3.49}}, "run_times": ["r²SCAN+rVV10 relaxation, perturbation theory with a field and Allen–Feldman sums in our DFT code (100 atoms): 361 s on 16 vCPUs (AMD EPYC)."]}